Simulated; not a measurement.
{"material": "amorphous SiO₂/largely crystalline HfO₂ with an oxide layer of 75% In and 25% Ti", "family": "dipole layers between amorphous silica and largely crystalline hafnia", "design": {"dopant": "In", "codopant": "Ti", "share": 25}, "added_cations_1e14_per_cm2": {"In": 5.44, "Ti": 1.81}, "method": "Learned potentials made this structure. NEP89 quenched the two films, and PET-MAD relaxed them, and then, with every mass set to 25 u, melted the middle of the stack at 5000 K, held it at 3200 K for 4.5 ps, cooled it to 1400 K in 9 ps and then to 100 K, and relaxed it. r²SCAN at 500 eV (PAW, Γ point, dipole correction) then relaxed it for up to 12 steps, towards 0.12 eV/Å. Atoms tagged 0 stayed where the potentials put them, and those tagged 2 moved as one body. The undoped stacks' and crystalline oxides' values were calculated beforehand in the DFT code, with the same PAW files. A threshold shift is the vacuum step of a blank, which is the same stack with a layer of HfO₂, less this stack's.", "check_against_measurements": "This method missed its check: for six elements, differences between mean shifts were 0.32 V off, where 0.25 was allowed and predicting no change gives 0.44. That supports a large change's direction, and not its size. The other quantities are unchecked. No measured shift was compared for In. Measured with Ti alone, in other stacks: about +0.25 V for 1 nm of its oxide (Maeng et al., Applied Physics Letters 96, 082905, 2010).", "limits": "There is no silicon channel, gate metal or fixed charge, and the layer was put at the interface by hand. The potentials have no explicit long-range electrostatics. PET-MAD's energies favour large dipoles more than r²SCAN's do, so it probably exaggerates differences between layers. The slab's free faces can set its gap. The melt's height is fixed by an assumed volume for each oxide, which the added thickness mostly repeats.", "note": "This is one small glass. Its step scatters from glass to glass by 0.6 to 1.2 V, depending on the layer, so only the mean of many is a prediction. A state's shares are as the DFT code divides it among the atoms, and another division would give other shares.", "zero_of_the_shifts": "The blank only adds HfO₂ to HfO₂, which should shift nothing, yet its vacuum step lies 0.26 ± 0.05 V from that of the stack with no layer, for an unknown cause. So the zero of these shifts is unsure by about that much, and those from the blank were mostly more negative than the measured ones. This layer's mean shift is negative from the blank and positive from the stack with no layer, so the calculation doesn't show which way it moves a threshold.", "threshold_shift_of_all_cells_V": {"mean": -0.043, "standard_error": 0.065, "cells": 127, "mean_from_the_stack_with_no_layer": 0.22}, "r2SCAN": {"vacuum_step_hafnia_less_silica_eV": -0.748, "slab_gap_eV": 2.056, "highest_filled_state_shares": {"O": 0.95, "Si": 0.0, "Hf": 0.05, "In": 0.0, "Ti": 0.0}, "lowest_empty_state_shares": {"O": 0.48, "Si": 0.02, "Hf": 0.05, "In": 0.45, "Ti": 0.01}, "threshold_shift_V": -0.541, "largest_force_left_eV_per_angstrom": 0.072, "dopants": {"In": {"effective_coordination_number": 4.58, "oxygen_bond_angstrom": 2.115, "share_of_its_oxygens_on_Si": 0.17, "share_of_its_oxygens_on_Hf": 0.79}, "Ti": {"effective_coordination_number": 4.48, "oxygen_bond_angstrom": 1.879, "share_of_its_oxygens_on_Si": 0.5, "share_of_its_oxygens_on_Hf": 0.25}}, "Si_O_Si_bridges": 42, "oxygens_on_one_Si": 12, "O_O_bonds": 0}, "structure_from_the_learned_potentials": {"cell_angstrom": [10.5, 10.5, 29.0], "elements": "O O O Si O Si Si Si Si O O O Si O O Si O O Si O Si O O Si O Si O Si O Si O O O O O Si O O Si O Si O O O O O O Si O O O O O O O Si O Si Si Si Si O Si O O O O O Si O O O O Hf O Hf Hf O O O O O O O O O Hf Hf O O O Hf O Hf O O O O Hf O Hf O O O Hf O Hf Hf O O O O Hf Hf Hf O Hf Hf O Hf O O O Hf Hf Hf O O O Hf O Hf O O O O O O O O Hf O O O In O O In O Ti O In In In O Ti O In O O O O O O O", "tags": "101001111001011111000011000010001111110101010010000100011110101101010100221221221222211121211122222122112111212212211112111122121221112121111222111111111111111111111", "positions_angstrom": [[2.795, 5.058, 10.318], [8.64, 5.703, 7.584], [2.244, 9.784, 9.174], [5.654, 4.928, 6.774], [6.681, 10.021, 8.884], [6.146, 1.032, 9.194], [2.768, 2.511, 13.513], [3.606, 6.247, 11.067], [1.552, 4.776, 9.314], [6.353, 4.644, 8.221], [8.553, 8.902, 7.466], [1.553, 2.367, 12.425], [1.719, 0.686, 8.565], [8.304, 0.318, 11.989], [9.441, 5.429, 12.146], [9.478, 9.792, 11.56], [4.96, 1.009, 10.325], [0.398, 0.003, 11.895], [2.967, 1.622, 5.996], [2.766, 3.223, 5.685], [8.082, 9.222, 8.963], [2.188, 3.916, 8.054], [7.343, 7.829, 9.573], [1.531, 1.067, 11.441], [8.873, 7.211, 5.437], [7.969, 4.474, 8.431], [9.904, 9.843, 5.425], [2.728, 4.519, 6.639], [3.666, 6.122, 12.66], [0.227, 0.651, 5.966], [0.451, 7.987, 6.806], [4.494, 1.259, 5.503], [9.161, 2.799, 11.636], [9.302, 9.609, 9.947], [8.315, 4.582, 9.971], [3.115, 8.436, 9.294], [1.365, 1.538, 9.898], [5.202, 1.402, 15.289], [8.563, 2.838, 6.043], [2.911, 0.24, 11.696], [8.208, 5.837, 6.013], [7.338, 1.826, 9.988], [2.876, 1.287, 7.59], [6.742, 2.203, 12.632], [8.455, 3.114, 7.657], [5.592, 3.574, 5.909], [4.12, 2.27, 12.652], [9.53, 8.482, 6.252], [0.432, 0.506, 7.582], [6.58, 5.996, 5.966], [1.726, 0.815, 5.304], [2.766, 7.611, 10.662], [4.114, 5.325, 6.9], [0.811, 6.047, 8.593], [7.326, 1.817, 5.628], [7.513, 3.672, 15.588], [5.998, 8.405, 11.724], [4.409, 0.859, 11.849], [5.842, 7.804, 10.221], [1.43, 6.865, 7.341], [7.867, 1.839, 11.539], [1.761, 5.754, 6.19], [9.507, 4.273, 11.027], [0.395, 4.121, 10.22], [8.563, 4.352, 5.357], [5.121, 6.345, 10.424], [5.712, 1.647, 7.741], [4.717, 8.644, 9.357], [5.797, 2.002, 6.17], [6.494, 6.756, 13.744], [2.737, 7.598, 7.971], [9.898, 2.016, 5.662], [8.162, 3.093, 21.883], [9.636, 10.092, 23.267], [0.973, 1.767, 17.032], [9.638, 3.092, 23.267], [1.799, 8.342, 22.164], [7.122, 8.388, 20.041], [0.432, 4.84, 23.635], [2.912, 6.592, 21.88], [8.694, 1.352, 18.09], [5.633, 6.594, 21.686], [8.491, 1.344, 23.696], [3.24, 4.842, 23.694], [8.16, 6.596, 21.884], [0.578, 4.629, 16.78], [3.858, 2.998, 19.542], [8.42, 6.263, 13.644], [0.431, 8.343, 23.638], [2.009, 8.411, 20.1], [5.632, 10.093, 21.686], [2.997, 10.026, 19.139], [4.481, 5.111, 19.219], [7.712, 6.719, 19.161], [0.385, 3.092, 21.679], [5.68, 1.342, 23.643], [2.914, 3.093, 21.879], [8.491, 8.345, 23.696], [4.386, 3.091, 23.27], [3.994, 8.153, 18.494], [7.049, 1.344, 22.171], [3.239, 1.343, 23.693], [3.494, 10.166, 16.995], [1.758, 6.698, 18.198], [7.051, 4.843, 22.17], [9.944, 3.269, 19.178], [3.164, 6.61, 19.612], [7.825, 10.154, 19.216], [0.383, 10.091, 21.68], [1.913, 8.556, 15.396], [0.383, 6.593, 21.681], [8.492, 4.845, 23.695], [3.57, 7.973, 16.44], [7.047, 8.344, 22.173], [1.801, 4.841, 22.164], [1.973, 1.377, 19.87], [0.497, 4.95, 18.66], [0.114, 1.312, 18.789], [5.752, 2.955, 18.432], [4.383, 10.092, 23.27], [4.079, 5.994, 16.251], [2.335, 1.488, 14.736], [2.085, 4.736, 19.972], [5.491, 4.825, 17.437], [1.8, 1.343, 22.164], [9.636, 6.593, 23.267], [7.656, 3.971, 17.19], [5.68, 4.842, 23.64], [7.146, 9.735, 14.439], [4.384, 6.591, 23.27], [5.635, 3.092, 21.686], [1.597, 0.123, 16.065], [6.522, 6.457, 17.645], [1.257, 9.928, 18.024], [3.238, 8.342, 23.692], [9.7, 6.358, 19.128], [0.431, 1.343, 23.635], [7.168, 1.363, 20.076], [6.759, 10.092, 17.454], [8.739, 8.378, 17.937], [7.841, 2.995, 19.059], [2.911, 10.093, 21.88], [8.16, 10.094, 21.883], [5.679, 8.342, 23.645], [4.678, 5.449, 14.245], [7.732, 2.125, 15.186], [9.775, 10.104, 19.538], [0.178, 8.255, 18.868], [8.4, 4.647, 14.682], [6.515, 1.111, 14.174], [4.671, 8.356, 14.86], [0.226, 8.562, 14.153], [8.302, 9.247, 16.13], [5.266, 1.024, 17.292], [9.527, 8.433, 12.463], [5.87, 8.675, 13.526], [5.248, 10.482, 12.929], [2.017, 3.425, 16.143], [4.383, 0.986, 19.23], [3.401, 3.237, 17.652], [9.183, 7.482, 15.003], [10.21, 10.107, 15.462], [7.375, 4.843, 19.911], [2.949, 3.918, 14.33], [5.913, 4.19, 15.428]]}, "structure_after_r2SCAN": {"cell_angstrom": [10.5, 10.5, 29.0], "elements": "O O O Si O Si Si Si Si O O O Si O O Si O O Si O Si O O Si O Si O Si O Si O O O O O Si O O Si O Si O O O O O O Si O O O O O O O Si O Si Si Si Si O Si O O O O O Si O O O O Hf O Hf Hf O O O O O O O O O Hf Hf O O O Hf O Hf O O O O Hf O Hf O O O Hf O Hf Hf O O O O Hf Hf Hf O Hf Hf O Hf O O O Hf Hf Hf O O O Hf O Hf O O O O O O O O Hf O O O In O O In O Ti O In In In O Ti O In O O O O O O O", "tags": "101001111001011111000011000010001111110101010010000100011110101101010100221221221222211121211122222122112111212212211112111122121221112121111222111111111111111111111", "positions_angstrom": [[2.802, 5.094, 10.305], [8.64, 5.703, 7.584], [2.246, 9.798, 9.173], [5.654, 4.928, 6.774], [6.681, 10.021, 8.884], [6.155, 1.036, 9.174], [2.814, 2.664, 13.341], [3.611, 6.3, 11.023], [1.564, 4.784, 9.306], [6.353, 4.644, 8.221], [8.553, 8.902, 7.466], [1.537, 2.48, 12.328], [1.719, 0.686, 8.565], [8.288, 0.396, 11.953], [9.525, 5.532, 12.052], [9.457, 9.862, 11.531], [4.942, 1.001, 10.254], [0.377, 0.066, 11.898], [2.967, 1.622, 5.996], [2.766, 3.223, 5.685], [8.082, 9.222, 8.963], [2.188, 3.916, 8.054], [7.357, 7.832, 9.574], [1.503, 1.134, 11.42], [8.873, 7.211, 5.437], [7.969, 4.474, 8.431], [9.904, 9.843, 5.425], [2.728, 4.519, 6.639], [3.661, 6.243, 12.611], [0.227, 0.651, 5.966], [0.451, 7.987, 6.806], [4.494, 1.259, 5.503], [9.173, 2.856, 11.616], [9.298, 9.659, 9.925], [8.317, 4.601, 9.965], [3.124, 8.461, 9.261], [1.327, 1.552, 9.868], [5.201, 1.635, 15.144], [8.563, 2.838, 6.043], [2.882, 0.308, 11.68], [8.208, 5.837, 6.013], [7.338, 1.861, 9.943], [2.876, 1.287, 7.59], [6.731, 2.326, 12.539], [8.455, 3.114, 7.657], [5.592, 3.574, 5.909], [4.118, 2.415, 12.42], [9.53, 8.482, 6.252], [0.432, 0.506, 7.582], [6.58, 5.996, 5.966], [1.726, 0.815, 5.304], [2.775, 7.663, 10.632], [4.114, 5.325, 6.9], [0.811, 6.047, 8.593], [7.326, 1.817, 5.628], [7.56, 3.84, 15.418], [5.936, 8.544, 11.634], [4.381, 0.938, 11.767], [5.834, 7.85, 10.178], [1.43, 6.865, 7.341], [7.87, 1.917, 11.486], [1.761, 5.754, 6.19], [9.536, 4.323, 11.0], [0.406, 4.108, 10.183], [8.563, 4.352, 5.357], [5.132, 6.386, 10.396], [5.712, 1.647, 7.741], [4.724, 8.645, 9.26], [5.797, 2.002, 6.17], [6.555, 6.916, 13.617], [2.737, 7.598, 7.971], [9.898, 2.016, 5.662], [8.133, 3.343, 21.62], [9.607, 10.342, 23.004], [1.024, 1.977, 16.763], [9.609, 3.342, 23.005], [1.77, 8.592, 21.901], [7.156, 8.627, 19.798], [0.403, 5.09, 23.372], [2.883, 6.842, 21.617], [8.735, 1.616, 17.878], [5.604, 6.844, 21.423], [8.462, 1.593, 23.433], [3.211, 5.092, 23.431], [8.131, 6.845, 21.621], [0.691, 4.906, 16.453], [3.92, 3.22, 19.39], [8.48, 6.454, 13.494], [0.402, 8.592, 23.375], [2.008, 8.611, 19.845], [5.603, 10.342, 21.424], [3.035, 10.273, 18.965], [4.547, 5.319, 19.06], [7.794, 6.974, 18.928], [0.356, 3.341, 21.417], [5.651, 1.591, 23.38], [2.885, 3.342, 21.616], [8.462, 8.594, 23.433], [4.357, 3.341, 23.007], [4.102, 8.393, 18.382], [7.02, 1.593, 21.908], [3.21, 1.593, 23.43], [3.536, 10.365, 16.852], [1.994, 6.971, 17.831], [7.022, 5.093, 21.907], [10.042, 3.556, 18.866], [3.264, 6.83, 19.436], [7.866, 10.4, 19.007], [0.354, 10.341, 21.418], [1.964, 8.726, 15.259], [0.354, 6.842, 21.418], [8.463, 5.094, 23.432], [3.523, 8.045, 16.407], [7.018, 8.593, 21.91], [1.772, 5.09, 21.901], [1.982, 1.619, 19.646], [0.591, 5.21, 18.329], [0.162, 1.569, 18.52], [5.817, 3.167, 18.254], [4.354, 10.341, 23.008], [4.136, 6.112, 16.138], [2.462, 1.598, 14.538], [2.09, 5.049, 19.725], [5.585, 5.038, 17.289], [1.771, 1.592, 21.901], [9.607, 6.842, 23.004], [7.727, 4.196, 17.006], [5.651, 5.091, 23.377], [7.111, 9.868, 14.336], [4.354, 6.84, 23.007], [5.606, 3.341, 21.423], [1.685, 0.294, 15.855], [6.586, 6.701, 17.44], [1.299, 10.182, 17.823], [3.209, 8.592, 23.429], [9.801, 6.599, 18.814], [0.402, 1.593, 23.372], [7.197, 1.608, 19.841], [6.822, 10.34, 17.25], [8.776, 8.614, 17.745], [7.915, 3.242, 18.867], [2.882, 10.342, 21.617], [8.131, 10.343, 21.62], [5.65, 8.592, 23.382], [4.764, 5.638, 14.14], [7.759, 2.278, 15.06], [9.815, 10.364, 19.282], [0.223, 8.522, 18.628], [8.422, 4.803, 14.482], [6.524, 1.255, 14.08], [4.638, 8.395, 14.751], [0.288, 8.652, 14.054], [8.362, 9.458, 15.938], [5.305, 1.246, 17.141], [9.49, 8.492, 12.408], [5.82, 8.797, 13.455], [5.216, 10.613, 12.882], [2.119, 3.614, 15.955], [4.419, 1.219, 19.079], [3.423, 3.447, 17.521], [9.236, 7.605, 14.92], [10.267, 10.27, 15.271], [7.406, 5.102, 19.662], [3.012, 4.063, 14.142], [5.964, 4.345, 15.283]]}, "run_times": ["melt and quench of 2 cells with the learned potential PET-MAD, 64 runs (165 atoms): 2,012 to 5,506 s each on 4 vCPUs (AMD EPYC, Intel Xeon).", "r²SCAN relaxation, 127 runs (165 atoms): 102 to 1,129 s each on 16 vCPUs (AMD EPYC, Intel Xeon).", "HSE06 single point, 4 runs (165 atoms): 474 to 1,427 s each on 16 vCPUs (AMD EPYC, Intel Xeon)."]}